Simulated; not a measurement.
{"formula": "Sc3Ni11Si4", "space_group": "P6_3/mmc", "property": "plasma frequency and Fermi velocity", "method": {"name": "r²SCAN", "program": "The DFT code and BoltzTraP2 26.3.1", "known_error": "In our tests on 28 metals, its plasma frequencies missed the measured ones by 13% in the median and were mostly too high, most of all in the magnets Fe and FeSn, at 1.7 and 2.6 times the measured."}, "notes": ["BoltzTraP2 interpolated the bands from 1728 irreducible k-points. The sums over the Fermi surface are at 300 K, without spin–orbit coupling. The plasma frequency is Drude's, unscreened. All electrons are taken to have one mean free path λ, which isn't calculated. Correlations that make electrons heavier are left out."], "structure": {"cell": {"a": 7.88, "c": 8.259}, "sites": [["Sc", "6h", 0.1973, 0.3946, 0.25], ["Ni", "4f", "1/3", "2/3", 0.0018], ["Ni", "6h", 0.5613, 0.1226, 0.25], ["Ni", "12k", 0.1537, 0.3074, 0.593], ["Si", "2b", 0, 0, 0.25], ["Si", "6g", 0.5, 0, 0]], "relaxed_in": "r²SCAN", "starting_structure": "a calculated one from the Materials Project"}, "values": {"plasma_frequency_eV": 1.96, "rms_fermi_velocity_1e5_m_per_s": 1.51, "resistivity_times_mean_free_path_1e-16_ohm_m2": 21.4, "lowest_plasma_frequency_eV": 1.74, "highest_plasma_frequency_eV": 2.34, "resistivity_times_mean_free_path_along_best_axis_1e-16_ohm_m2": 16.0, "resistivity_times_mean_free_path_along_worst_axis_1e-16_ohm_m2": 25.8}, "ground_state": {"method": "r²SCAN", "program": "dft", "energy_above_hull_meV_per_atom": 85, "magnetic_order": "none"}, "notes_on_the_results": {"notes": ["The plasma frequency is 1.74 eV in the ab plane and 2.34 along c, with a root mean square of 1.96. On their own k-mesh, these sums have 0.79 states per eV and atom at the Fermi level.", "The resistivity times λ is 25.8 × 10⁻¹⁶ Ω m² in the ab plane and 16.0 along c, with a harmonic mean of 21.4."]}, "run_times": {"this_property": ["r²SCAN single point with band energies, 16 runs (36 atoms, 5×5×5 k-mesh): from 21 s (bands at 28 k-points) to 2.3 min (bands at 320 k-points) on 16 vCPUs (AMD EPYC), summing to 26 min.", "BoltzTraP2, band interpolation and Boltzmann transport, 6 runs (36 atoms): from 3 s (15 bands, 28 irreducible k-points) to 55 s (16 bands, 1,728 irreducible k-points) on 4 vCPUs, summing to 86 s.", "Together these used 7.1 vCPU-hours."]}}